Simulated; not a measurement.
{"formula": "SrMgCu2Si2", "space_group": "P-3m1", "property": "optical response and colour of a metal", "method": {"name": "r²SCAN", "program": "dft", "known_error": "In our tests on 21 metals, its reflectance near 633 nm missed the measured one by 4 percentage points in the median, but by 19 to 28 in copper, TiN and AuAl₂, and in an earlier test by 38 in VN."}, "notes": ["The spectrum is that of independent particles, without local fields or spin–orbit coupling. The free electrons' damping isn't calculated, but taken as 0.1 eV. The transitions between bands are smeared by 0.1 eV, and their lifetimes, which would smooth peaks and dips, are left out.", "A reflectance is a flat surface's at normal incidence, and the colour is that of its mirror reflection in daylight. They and ε are means over polarisations. The film is free-standing and has that mean ε, and the sunlight is AM1.5G. The sphere is far smaller than the wavelength, and a value for a range is a mean over photon energy. The dip is the lowest clear local minimum from 390 to 750 nm, and its place is only rough.", "r²SCAN puts the filled d bands of Cu too high, so any transitions from them begin too low, in a true metal by some tenths of an eV.", "The lowest plasmon is taken as the first energy at which ε₁ rises through zero with an ε₂ under 2, or under 5 if that zero is sharp. The strongest peak of energy loss can lie far higher."], "structure": {"cell": {"a": 4.161, "c": 7.303}, "sites": [["Sr", "1a", 0, 0, 0], ["Mg", "1b", 0, 0, 0.5], ["Cu", "2d", "1/3", "2/3", 0.3335], ["Si", "2d", "1/3", "2/3", 0.7022]], "relaxed_in": "r²SCAN", "starting_structure": "a calculated one from the Alexandria database"}, "values": {"unscreened_plasma_energy_of_free_electrons_eV": 4.78, "least_unscreened_plasma_energy_over_polarisations_eV": 4.07, "polarisation_of_plasmon_and_onset": "across c", "lowest_plasmon_eV": 1.82, "interband_onset_eV": null, "width_of_clear_window_above_plasmon_eV": 0.0, "reflectance_percent": {"450 nm": 44, "550 nm": 37, "633 nm": 30, "650 nm": 30}, "permittivity_at_633_nm": {"ε1": 3.7, "ε2": 8.0}, "dip_in_reflectance": {"wavelength_nm": 650, "reflectance_percent": 30}, "interband_ε2": {"0.5 eV": 39, "0.75 eV": 15, "1 eV": 11, "1.25 eV": 14, "1.5 eV": 11, "2 eV": 7.7, "3 eV": 16, "5 eV": 7.8}, "colour_CIELAB": {"L*": 67, "a*": -2, "b*": -9, "C*": 9}, "sunlight_absorbed_by_an_opaque_piece_percent": 49, "daylight_through_a_10_nm_film_percent": 40, "width_of_hyperbolic_range_eV": 0.0, "absorption_of_a_small_sphere_in_water_um2_per_um3": {"400 to 700 nm": 15, "700 to 1350 nm": 11}, "mean_interband_ε2_from_800_to_2500_nm": 16}, "ground_state": {"method": "r²SCAN", "program": "dft", "energy_above_hull_meV_per_atom": 86, "magnetic_order": "none"}, "notes_on_the_results": {"notes": ["The free electrons' plasma energy is 4.78 eV (5.1 across c and 4.1 along c). The plasmon is given for light polarised across c, where the crystal conducts best. With the transitions between bands, the lowest plasmon lies at 1.82 eV, where that polarisation's ε₁ rises through zero and ε₂, with the free electrons' part, is 4.8. With such a loss a zero counts only if its width is under a fifth of its energy, and this one's width is 0.34 eV. By axis, the lowest plasmons are: 1.82 eV across c and none under 8 eV (a zero at 0.98 eV is too damped) along c.", "Up to 8 eV, the mean ε₂ of the transitions between bands has a local peak of 16 at 3.0 eV. For light polarised across c, the ε₂ of the transitions between bands is already over 1 at 0.3 eV, the lowest energy that is looked at, so no onset is given. It is over 1 at the plasmon, so no clear window, in which it would stay under 1, opens there.", "At 633 nm, by axis, ε is 3.8 + 4.9i across c and 3.5 + 14i along c. Depending on the polarisation, it reflects 23% across c and 44% along c, a contrast of 21 points.", "Between 0.5 and 5 eV, a small sphere of it in water absorbs with its most prominent peak at 1.73 eV, where its cross-section for each volume is 26 μm² per μm³ and ε is −2.6 + 5.4i for the polarisation that absorbs most. By 5 eV that cross-section has risen further, to 69. The sphere's plasmon needs ε₁ near −3.5 and a small ε₂.", "From 3.07 eV to 4.54 eV, ε₁ is negative for one polarisation and positive for another, and that is the widest of several such stretches. But to count as hyperbolic it has to be larger in size than ε₂ in both, and no such range is 0.05 eV wide. Within that stretch it comes nearest at 3.40 eV, where ε is −3.2 + 13i across c and 2.9 + 9.9i along c."]}, "run_times": {"this_property": ["r²SCAN single point with independent-particle optics (6 atoms, 648 k-points, 72 bands, k·p interpolation between the k-points): 46 s on 4 vCPUs (Intel Xeon)."]}}